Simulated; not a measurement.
{"formula": "InCr2F6", "space_group": "C2", "property": "relaxed structure and formation energy", "method": {"name": "r²SCAN+U (U = 1 eV on Cr)", "program": "dft", "known_error": "On oxides and halides with a U in our tests, it missed measured formation enthalpies by 0.03 eV per atom and volumes by 1% on average. Its competing phases and elements may have used any of our builds. Put on one zero, their energies agreed within 0.13 meV per atom in nine of ten, but about one magnetic run in fifty ended in another state."}, "notes": ["A learned potential took the relaxation's first steps, and DFT finished it. No distortion of lower symmetry was looked for, except any that an order of spins or orbitals brings, so the crystal may be unstable against one.", "The hull is built from a list of measured and predicted phases of these elements, in the same method. Most of those were relaxed by a learned potential and then loosely by DFT, which in a few left the potential's cell as it was.", "The energies of the metals with a U, and of O₂, F₂ and Cl₂, each have a shift that is fitted to measured formation enthalpies.", "In our tests on fluorides of Cr and Co, the method favoured the metal's higher valence by about 0.2 eV per metal atom, which bears on the energy above the hull.", "A label such as Cr1 counts that element's sites, in the structure's order.", "The formation energy is relative to tetragonal In, Cr's fitted energy and F₂'s fitted energy.", "Our list of phases has no other structure of this formula, so none was compared.", "Its gap is called direct or indirect in the zone of the magnetic cell, which is twice as large as the crystal's primitive cell and folds its bands.", "In our tests on five chlorides and bromides, the gap in r²SCAN with a U was up to 1.5 eV too narrow. We have tested no fluoride, whose gap may be several eV too narrow.", "r²SCAN+U can choose the wrong magnetic order, or give one to a crystal that really has none."], "caution": "Some of these results are doubtful; see the notes after them.", "values": {"formation_energy_eV_per_atom": -2.62, "energy_above_hull_meV_per_atom": 87, "band_gap_eV": 1.64, "gap_is_direct": true, "least_direct_gap_eV": 1.64, "density_g_per_cm3": 3.69, "volume_Å3_per_atom": 16.62, "magnetic_order": "antiferromagnetic", "kind_of_order_is_decided_in_this_method": false, "net_moment_μB_per_formula_unit": 0.0, "dimensions_of_bonding": 3, "is_polar": true, "nearest_neighbours_Å": {"Cr–F": 1.89, "In–F": 2.56}, "neighbours": {"In": "6 F (2 at 2.56, 2 at 2.79 and 2 at 2.87 Å) [InF₆ octahedron, uneven bonds, angles 76 to 109°]", "Cr1": "6 F (2 at 1.89, 2 at 1.93 and 2 at 1.95 Å) [CrF₆ octahedron, angles 81 to 95°]", "Cr2": "6 F (4 at 2.01 and 2 at 2.39 Å) [CrF₆ octahedron, uneven bonds, angles 71 to 102°]", "F1": "2 Cr at 1.95 and 2.01 Å (100° apart) and 1 In at 2.79 Å", "F2": "2 Cr at 1.89 and 2.39 Å and 1 In at 2.56 Å", "F3": "2 Cr at 1.93 and 2.01 Å (108° apart) and 1 In at 2.87 Å"}, "shortest_distances_of_other_pairs_Å": {"Cr–Cr": 3.04}, "lowest_mixture_of_other_formulas": [{"formula": "CrF3", "space_group": "R-3c", "share_of_atoms": 0.889, "formation_energy_eV_per_atom": -3.044, "structure_is_from": "the Materials Project"}, {"formula": "In", "share_of_atoms": 0.111}], "energy_above_that_mixture_meV_per_atom": 87}, "structure": {"cell": {"a": 5.642, "b": 9.044, "c": 5.865, "beta": 91.29}, "sites": [["In", "2a", 0, 0, 0], ["Cr", "2b", 0, 0.3257, 0.5], ["Cr", "2b", 0, 0.662, 0.5], ["F", "4c", 0.1227, 0.49, 0.6835], ["F", "4c", 0.1374, 0.1841, 0.6997], ["F", "4c", 0.2029, 0.815, 0.6568]], "relaxed_in": "r²SCAN+U (U = 1 eV on Cr)", "before_relaxation": {"source": "a calculated one from the Alexandria database", "space_group": "C2", "cell": {"a": 5.697, "b": 9.35, "c": 5.887, "beta": 90.77}, "sites": [["In", "2a", 0, 0, 0], ["Cr", "2b", 0, 0.3258, 0.5], ["Cr", "2b", 0, 0.66, 0.5], ["F", "4c", 0.1209, 0.4879, 0.6857], ["F", "4c", 0.144, 0.186, 0.6993], ["F", "4c", 0.201, 0.8127, 0.664]]}}, "notes_on_the_results": {"notes": ["The lowest orders that were compared lie within 1 meV per magnetic atom of each other, so in this method the crystal would order only below about 10 K, if at all, unless other pairs of spins couple more strongly.", "Through its 6 F, In shares corners with 12 Cr. Through its 6 F, each Cr shares edges with 3 Cr, and corners with 6 In.", "The magnetic order is undecided, since the lowest states are too close to rank with confidence.", "The gap depends on the order: in r²SCAN+U and on the same k-points, another state, with a net moment of 7.0 μB per formula unit, has a gap that is 0.12 eV narrower.", "Occupations of the d shells' natural orbitals, out of 1 for each spin, with U = 1 eV on Cr: Cr1, majority 0.98 × 2, 0.97, 0.25 × 2 and minority 0.20, 0.19, 0.09, 0.08 × 2; Cr2, majority 0.99 × 2, 0.98, 0.96, 0.17 and minority 0.12, 0.07, 0.05, 0.04, 0.03.", "The electrons with a U may settle in several states, and this is the lowest that a search found in this cell."]}, "run_times": {"relaxation_and_ground_state": ["The learned potential PET-OMat, first guess at the structure, which DFT may not use (9 atoms): 12 s on 4 vCPUs (AMD EPYC).", "r²SCAN+U single point, 13 runs (spin-polarised): from 13 s (9 atoms, 60 k-points) to 20 s (18 atoms, 30 k-points, light settings) on 4 vCPUs (AMD EPYC), summing to 3.5 min.", "r²SCAN+U single point, 5 runs (spin-polarised, light settings): from 8 s (18 atoms, 32 k-points) to 17 s (36 atoms, 16 k-points) on 16 vCPUs (AMD EPYC), summing to 53 s.", "r²SCAN+U search for the lowest filling of the orbitals, 2 runs (spin-polarised, light settings): 12 s (18 atoms, 12 k-points) and 18 s (9 atoms, 3×3×3 k-mesh) on 4 vCPUs (AMD EPYC).", "r²SCAN+U relaxation, 4 runs (spin-polarised): from 14 s (9 atoms, 256 k-points, 2 steps) to 49 s (18 atoms, 144 k-points, 8 steps) on 16 vCPUs (AMD EPYC), summing to 1.7 min.", "r²SCAN+U single point with band energies, 3 runs (18 atoms, 144 k-points, spin-polarised): from 13 s (bands at 10 k-points) to 43 s (bands at 80 k-points) on 16 vCPUs (AMD EPYC), summing to 89 s.", "Together these used 82 vCPU-minutes."]}}